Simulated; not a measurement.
{"formula": "SrCa4P8", "space_group": "C2/m", "property": "refractive index and optical absorption", "method": {"name": "r²SCAN by independent particles, moved to HSE06's gap, without excitons, local fields, phonons or spin–orbit coupling", "program": "dft", "known_error": "In our tests on 54 crystals with direct gaps over 1.2 eV, it missed the refractive index measured below the gap by 3% on average, while Abbe numbers were about a quarter too high, and absorption near the edge was often only half the measured."}, "notes": ["Local fields, which are strong in a molecule or a molecular ion, would lower the index most along its bonds, and can halve the birefringence.", "The onsets share the error of HSE06's gap. In our tests on 150 semiconductors to which it gave 1 to 4 eV, HSE06 missed the measured gap by 0.3 eV on average, and was up to about 1 eV too narrow in ionic ones.", "Coordinates of k are in the reciprocal axes of the conventional cell.", "The remaining notes are on the crystal's structure and ground state.", "The gap in r²SCAN is typically 20 to 30% too narrow, by our tests."], "caution": "Some of these results are doubtful; see the notes after them.", "structure": {"cell": {"a": 6.993, "b": 11.929, "c": 7.545, "beta": 107.18}, "sites": [["Sr", "2a", 0, 0, 0], ["Ca", "4g", 0, 0.3262, 0], ["Ca", "4h", 0, 0.1645, 0.5], ["P", "4i", 0.2805, 0, 0.7425], ["P", "4i", 0.4486, 0, 0.3386], ["P", "8j", 0.2221, 0.3453, 0.7332]], "relaxed_in": "r²SCAN", "starting_structure": "a calculated one, made by putting other elements into a structure from the Materials Project or the Crystallography Open Database and relaxing it with the learned potential PET-OMat"}, "values": {"refractive_index_at_long_wavelengths": 2.86, "electronic_permittivity": 8.18, "refractive_index_at_589_nm": 3.37, "refractive_index_at_589_nm_by_polarisation": {"nearly perpendicular to the ab plane": 3.21, "at 3° from a": 3.39, "along b": 3.5}, "birefringence_at_long_wavelengths": 0.154, "birefringence_at_589_nm": 0.281, "abbe_number": null, "onset_of_direct_absorption_at_1_per_μm_eV": 2.19, "onset_above_band_gap_eV": 0.32, "onset_of_direct_absorption_at_10_per_μm_eV": 2.54, "direct_absorption_at_589_nm_per_μm": 0.45, "efficiency_of_an_ideal_solar_cell_0.5_μm_thick_by_direct_absorption_percent": 17.1}, "ground_state": {"method": "r²SCAN", "program": "dft", "energy_above_hull_meV_per_atom": 7, "magnetic_order": "none"}, "notes_on_the_results": {"notes": ["Every transition is moved up by 0.46 eV, which makes the least direct gap 1.88 eV, as in HSE06. That is also its band gap, to within 0.02 eV.", "The transition across r²SCAN's least direct gap, at a point near k = (0.66, 0, −0.36), is weak: its Kane energy 2|p|²/m is 0.03 eV, as a mean over polarisations. The first transition at that point whose mean Kane energy is 1 eV or more lies 0.68 eV higher.", "Direct absorption that is under 1 per μm, but can still matter in a thick piece, begins at the least direct gap of 1.88 eV.", "Some polarisation reaches 1 per μm at 2.11 eV, and at 2.49 eV all of them do, a spread of 0.38 eV. The first polarisation lies along b and the last perpendicular to the ab plane, 90° apart.", "Up to 9 eV, the mean ε₂, smoothed, has peaks of 11 at 4.1 eV and 9.0 at 7.4 eV.", "Light of 589 nm lies above the direct gap, so the index there is the real part of a complex one, which we haven't tested and which can change fast with the wavelength. The mean index rises by 0.6750 from 656 to 486 nm, for an Abbe number of 3.5, which doesn't count, since the crystal absorbs at or near those wavelengths.", "Sunlight (AM1.5G) offers 17.8 mA/cm² above the band gap of 1.87 eV, of which a film 500 nm thick on a mirror, with no reflection at its front, absorbs 11.9. With only the radiative loss of a perfect absorber with that gap, a film's efficiency would be 17.1%."]}, "run_times": {"this_property": ["HSE06 single point with band energies (13 atoms, 63 k-points, bands at 9 k-points): 35 s on 16 vCPUs (AMD EPYC).", "r²SCAN single point with independent-particle optics, 2 runs (13 atoms, 63 k-points): 19 s (1 k-point for the optics, 45 empty bands) and 5.0 min (81 empty bands) on 4 vCPUs (AMD EPYC).", "Together these used 30 vCPU-minutes."]}}